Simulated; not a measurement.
{"material": "PbSnO₃/SrSnO₃ on PbSnO₃(001)", "family": "junctions of perovskite oxides", "design": {"substrate": "PbSnO3", "face": "001", "first": "PbSnO3", "second": "SrSnO3"}, "junction": "PbSnO₃/SrSnO₃ on PbSnO₃(001)", "structure": "perovskite", "substrate": "PbSnO₃", "face": "(001)", "method": {"program": "dft", "version": "0.2.0 for most permittivities and relaxations of superlattices", "settings": "PAW at 520 eV. Each layer is relaxed in r²SCAN as a strained bulk crystal. Its band edges are those of a dielectric-dependent hybrid, which is PBE0 with its share of exact exchange set once to the inverse of the layer's electronic permittivity in r²SCAN. r²SCAN adds the shifts from a finer k-mesh and from spin–orbit coupling. The potentials at the atoms of an r²SCAN superlattice line up the two layers, whose middles are held while the interfaces relax, and the barriers are the mean of its two interfaces'."}, "check_against_measurements": {"summary": "The barrier for holes was compared with five measured junctions (Schafranek et al., 2011; Treske et al., 2015; Baniecki et al., 2017; Kim et al., 2019; Hoffmann et al., 2026), which are too few for a verdict. Two of the five are photoemission values that their authors think 0.3 and 0.4 eV too small, and two more junctions were left out since laboratories disagree. Its mean error was 0.58 eV in a value, more than the measured values' mean size of 0.34 eV, and 0.43 eV in a change between two junctions, which beats predicting no change (0.73 eV) only through one of the five. Two barriers calculated as 1.1 eV were measured as 0.16 and 0.30 eV, and one calculated as −0.54 eV as 0.15 eV. HSE06, which hadn't been chosen beforehand, did better on the same five, with 0.37 eV in a value and 0.16 eV in a change. The barrier for electrons did worse than predicting no change, with a mean error of 1.2 eV on six junctions, whose values were derived from valence offsets and gaps, or from tunnelling fits that their authors call underestimates (Kim et al., 2017 and 2019; Cho et al., 2021). Alloys and the gaps are unchecked.", "properties": {"barrier for holes": {"bar": "missed, with too few cases, an error in a change of 0.43 eV, against a bar of 0.35 and 0.73 for predicting no change, and an error in a value of 0.58 eV, against a bar of 0.17", "least_change_taken_as_resolved": "0.75 eV"}}, "failed": {"barrier for electrons": "an error in a change of 0.83 eV, against a bar of 0.13 and 0.27 for predicting no change"}}, "warnings": "An alloy is one small ordered cell, the interfaces are undoped, and the atoms don't vibrate. Whether a layer could be grown, or would relax its strain, separate or take another structure, is untested. Each bulk layer keeps a centre of inversion, so a ferroelectric is calculated unpolarised. The superlattice's free planes can polarise. In five junctions with a titanate, barring their moves in the plane changed the r²SCAN line-up by up to 0.05 eV. Relaxed in the DFT code's r²SCAN, eleven alloys' lattice constants lay from 0.1% below to 0.8% above the interpolated ones, so an alloy's strains can be out by that much. Two B cations in equal amounts are in rock-salt order, whose gap may be far from a random alloy's. The layers share an AO plane at one interface and a BO₂ plane at the other, and the barriers are the mean of the two. Those planes leave no charge even where the cations' valences differ, so any electron gas is left out.", "definitions": "The barrier for electrons is the second layer's conduction edge less the first's, and that for holes is the first's valence edge less the second's. Of the four methods, the last is the result, and the only one that the check against measurements speaks of. The substrate only sets the lattice in the plane. Strain is positive under tension, against a lattice that in an alloy is interpolated linearly between calculated ones.", "barriers_from_the_first_layer_into_the_second_eV": {"r²SCAN": {"electrons": -0.212, "holes": 0.567}, "HSE06": {"electrons": -0.255, "holes": 0.827}, "dielectric-dependent hybrid": {"electrons": -0.059, "holes": 1.21}, "that hybrid with spin–orbit coupling": {"electrons": -0.023, "holes": 1.197}}, "calculated_alignment": "between straddling and staggered, as one barrier is under 0.1 eV", "layers": [{"material": "PbSnO₃", "is_an_ordered_model_of_an_alloy": false, "strains_along_the_cell_vectors_in_the_plane_percent": [0.0, 0.0], "principal_strains_in_the_plane_percent": [0.0, 0.0], "strain_along_the_growth_percent": -0.24, "mean_bonds_A": {"Sn–O": 2.066}, "mean_B_O_B_angles_degrees": {"in the plane": 160.4, "across the plane": 159.3}, "electronic_permittivity_r2scan": 5.58, "share_of_exact_exchange": 0.179, "orbitals_of_the_edges_r2scan": {"valence": {"O 2p": 0.794, "Pb 6s": 0.194, "Pb 6p": 0.005}, "conduction": {"O 2s": 0.125, "O 2p": 0.263, "Sn 5s": 0.56, "Pb 6s": 0.045, "Pb 6p": 0.006}}, "gap_eV": {"r²SCAN": 2.191, "HSE06": 2.878, "dielectric-dependent hybrid": 3.022, "that hybrid with spin–orbit coupling": 3.003}, "structure_before_relaxing_A": {"symbols": ["O", "O", "O", "O", "O", "O", "O", "O", "O", "O", "O", "O", "Sn", "Sn", "Sn", "Sn", "Pb", "Pb", "Pb", "Pb"], "cell": [[5.759, 0.0, 0.0], [0.0, 5.759, 0.0], [0.0, 0.0, 8.144]], "positions": [[1.295775, 1.583725, -0.203611], [4.175275, 1.295775, 0.203611], [1.583725, 4.463225, -0.203611], [4.463225, 4.175275, 0.203611], [0.287934, 0.0, 2.036], [2.591566, 2.8795, 2.036], [1.295775, 1.583725, 4.275611], [4.175275, 1.295775, 3.868389], [1.583725, 4.463225, 4.275611], [4.463225, 4.175275, 3.868389], [-0.287934, 0.0, 6.108], [3.167434, 2.8795, 6.108], [0.0, 0.0, 0.0], [2.8795, 2.8795, 0.0], [0.0, 0.0, 4.072], [2.8795, 2.8795, 4.072], [2.8795, 0.0, 2.036], [0.0, 2.8795, 2.036], [2.8795, 0.0, 6.108], [0.0, 2.8795, 6.108]]}, "structure_after_relaxing_A": {"symbols": ["O", "O", "O", "O", "O", "O", "O", "O", "O", "O", "O", "O", "Sn", "Sn", "Sn", "Sn", "Pb", "Pb", "Pb", "Pb"], "cell": [[5.759, 0.0, 0.0], [0.0, 5.759, 0.0], [0.0, 0.0, 8.124748]], "positions": [[1.300225, 1.57681, 7.831419], [4.179725, 1.30269, 0.293329], [1.579275, 4.45631, 7.831419], [4.458775, 4.18219, 0.293329], [0.369822, 0.029134, 2.031187], [2.509678, 2.908634, 2.031187], [1.300225, 1.57681, 4.355703], [4.179725, 1.30269, 3.769045], [1.579275, 4.45631, 4.355703], [4.458775, 4.18219, 3.769045], [5.389178, -0.029134, 6.093561], [3.249322, 2.850366, 6.093561], [0.0, -0.0, 0.0], [2.8795, 2.8795, 0.0], [0.0, -0.0, 4.062374], [2.8795, 2.8795, 4.062374], [2.92934, -0.06949, 2.031187], [-0.04984, 2.81001, 2.031187], [2.82966, 0.06949, 6.093561], [0.04984, 2.94899, 6.093561]]}}, {"material": "SrSnO₃", "is_an_ordered_model_of_an_alloy": false, "strains_along_the_cell_vectors_in_the_plane_percent": [0.63, 0.63], "principal_strains_in_the_plane_percent": [0.63, 0.63], "strain_along_the_growth_percent": -0.54, "mean_bonds_A": {"Sn–O": 2.065}, "mean_B_O_B_angles_degrees": {"in the plane": 158.8, "across the plane": 157.2}, "electronic_permittivity_r2scan": 4.0, "share_of_exact_exchange": 0.25, "orbitals_of_the_edges_r2scan": {"valence": {"O 2p": 0.992, "Sr 4p": 0.006}, "conduction": {"O 2s": 0.233, "O 2p": 0.215, "Sn 5s": 0.454, "Sr 4s": 0.007, "Sr 5s": 0.091}}, "gap_eV": {"r²SCAN": 2.546, "HSE06": 3.45, "dielectric-dependent hybrid": 4.173, "that hybrid with spin–orbit coupling": 4.177}, "structure_before_relaxing_A": {"symbols": ["O", "O", "O", "O", "O", "O", "O", "O", "O", "O", "O", "O", "Sn", "Sn", "Sn", "Sn", "Sr", "Sr", "Sr", "Sr"], "cell": [[5.759, 0.0, 0.0], [0.0, 5.759, 0.0], [0.0, 0.0, 8.063604]], "positions": [[1.295775, 1.583725, -0.201579], [4.175275, 1.295775, 0.201579], [1.583725, 4.463225, -0.201579], [4.463225, 4.175275, 0.201579], [0.287966, 0.0, 2.015901], [2.591534, 2.8795, 2.015901], [1.295775, 1.583725, 4.233381], [4.175275, 1.295775, 3.830223], [1.583725, 4.463225, 4.233381], [4.463225, 4.175275, 3.830223], [-0.287966, 0.0, 6.047703], [3.167466, 2.8795, 6.047703], [0.0, 0.0, 0.0], [2.8795, 2.8795, 0.0], [0.0, 0.0, 4.031802], [2.8795, 2.8795, 4.031802], [2.8795, 0.0, 2.015901], [0.0, 2.8795, 2.015901], [2.8795, 0.0, 6.047703], [0.0, 2.8795, 6.047703]]}, "structure_after_relaxing_A": {"symbols": ["O", "O", "O", "O", "O", "O", "O", "O", "O", "O", "O", "O", "Sn", "Sn", "Sn", "Sn", "Sr", "Sr", "Sr", "Sr"], "cell": [[5.759, 0.0, 0.0], [0.0, 5.759, 0.0], [0.0, 0.0, 8.050695]], "positions": [[1.264978, 1.612577, 7.760455], [4.144478, 1.266923, 0.290241], [1.614522, 4.492077, 7.760455], [4.494022, 4.146423, 0.290241], [0.39745, 0.081647, 2.012674], [2.48205, 2.961147, 2.012674], [1.264978, 1.612577, 4.315588], [4.144478, 1.266923, 3.735107], [1.614522, 4.492077, 4.315588], [4.494022, 4.146423, 3.735107], [5.36155, -0.081647, 6.038022], [3.27695, 2.797853, 6.038022], [0.0, -0.0, 0.0], [2.8795, 2.8795, 0.0], [0.0, -0.0, 4.025348], [2.8795, 2.8795, 4.025348], [2.910814, -0.150139, 2.012674], [-0.031314, 2.729361, 2.012674], [2.848186, 0.150139, 6.038022], [0.031314, 3.029639, 6.038022]]}}], "superlattice": {"thicknesses_A": {"PbSnO₃": 22.3, "SrSnO₃": 26.2}, "atoms_held": [1, 3, 6, 8, 11, 14, 17, 20, 23, 26, 29, 31, 34, 36, 39, 42, 45, 48, 51, 53, 56, 59, 63, 66, 70, 73, 76, 79, 82, 85, 89, 92, 95, 98, 102, 105, 108, 111, 115, 118], "structure_before_relaxing_A": {"symbols": ["O", "O", "O", "O", "O", "O", "O", "O", "O", "O", "O", "O", "O", "O", "O", "O", "O", "O", "O", "O", "O", "O", "O", "O", "O", "O", "O", "O", "O", "O", "O", "O", "O", "Sn", "Sn", "Sn", "Sn", "Sn", "Sn", "Sn", "Sn", "Sn", "Sn", "Sn", "Pb", "Pb", "Pb", "Pb", "Pb", "Pb", "Pb", "Pb", "Pb", "Pb", "Pb", "O", "O", "O", "O", "O", "O", "O", "O", "O", "O", "O", "O", "O", "O", "O", "O", "O", "O", "O", "O", "O", "O", "O", "O", "O", "O", "O", "O", "O", "O", "O", "O", "O", "O", "O", "O", "O", "O", "O", "Sn", "Sn", "Sn", "Sn", "Sn", "Sn", "Sn", "Sn", "Sn", "Sn", "Sn", "Sn", "Sn", "Sr", "Sr", "Sr", "Sr", "Sr", "Sr", "Sr", "Sr", "Sr", "Sr", "Sr", "Sr", "Sr"], "cell": [[5.759, 0.0, 0.0], [0.0, 5.759, 0.0], [0.0, 0.0, 48.507816]], "positions": [[1.300225, 1.57681, 48.214487], [1.300225, 1.57681, 7.831419], [1.300225, 1.57681, 15.956167], [4.179725, 1.30269, 8.418077], [4.179725, 1.30269, 16.542825], [1.579275, 4.45631, 48.214487], [1.579275, 4.45631, 7.831419], [1.579275, 4.45631, 15.956167], [4.458775, 4.18219, 8.418077], [4.458775, 4.18219, 16.542825], [0.369822, 0.029134, 2.031187], [0.369822, 0.029134, 10.155935], [0.369822, 0.029134, 18.280683], [2.509678, 2.908634, 2.031187], [2.509678, 2.908634, 10.155935], [2.509678, 2.908634, 18.280683], [1.300225, 1.57681, 4.355703], [1.300225, 1.57681, 12.480451], [1.300225, 1.57681, 20.605199], [4.179725, 1.30269, 3.769045], [4.179725, 1.30269, 11.893793], [4.179725, 1.30269, 20.018541], [1.579275, 4.45631, 4.355703], [1.579275, 4.45631, 12.480451], [1.579275, 4.45631, 20.605199], [4.458775, 4.18219, 3.769045], [4.458775, 4.18219, 11.893793], [4.458775, 4.18219, 20.018541], [5.389178, 5.729866, 6.093561], [5.389178, 5.729866, 14.218309], [3.249322, 2.850366, 6.093561], [3.249322, 2.850366, 14.218309], [3.249322, 2.850366, 22.343057], [0.0, 0.0, 0.0], [0.0, 0.0, 8.124748], [0.0, 0.0, 16.249496], [2.8795, 2.8795, 8.124748], [2.8795, 2.8795, 16.249496], [0.0, 0.0, 4.062374], [0.0, 0.0, 12.187122], [0.0, 0.0, 20.31187], [2.8795, 2.8795, 4.062374], [2.8795, 2.8795, 12.187122], [2.8795, 2.8795, 20.31187], [2.92934, 5.68951, 2.031187], [2.92934, 5.68951, 10.155935], [2.92934, 5.68951, 18.280683], [5.70916, 2.81001, 2.031187], [5.70916, 2.81001, 10.155935], [5.70916, 2.81001, 18.280683], [2.82966, 0.06949, 6.093561], [2.82966, 0.06949, 14.218309], [0.04984, 2.94899, 6.093561], [0.04984, 2.94899, 14.218309], [0.04984, 2.94899, 22.343057], [1.264978, 1.612577, 24.06549], [1.264978, 1.612577, 32.116185], [1.264978, 1.612577, 40.16688], [4.144478, 1.266923, 24.645971], [4.144478, 1.266923, 32.696666], [4.144478, 1.266923, 40.747361], [4.144478, 1.266923, 0.290241], [1.614522, 4.492077, 24.06549], [1.614522, 4.492077, 32.116185], [1.614522, 4.492077, 40.16688], [4.494022, 4.146423, 24.645971], [4.494022, 4.146423, 32.696666], [4.494022, 4.146423, 40.747361], [4.494022, 4.146423, 0.290241], [0.39745, 0.081647, 26.368404], [0.39745, 0.081647, 34.419099], [0.39745, 0.081647, 42.469794], [2.48205, 2.961147, 26.368404], [2.48205, 2.961147, 34.419099], [2.48205, 2.961147, 42.469794], [1.264978, 1.612577, 28.671318], [1.264978, 1.612577, 36.722013], [1.264978, 1.612577, 44.772708], [4.144478, 1.266923, 28.090837], [4.144478, 1.266923, 36.141532], [4.144478, 1.266923, 44.192227], [1.614522, 4.492077, 28.671318], [1.614522, 4.492077, 36.722013], [1.614522, 4.492077, 44.772708], [4.494022, 4.146423, 28.090837], [4.494022, 4.146423, 36.141532], [4.494022, 4.146423, 44.192227], [5.36155, 5.677353, 22.343057], [5.36155, 5.677353, 30.393752], [5.36155, 5.677353, 38.444447], [5.36155, 5.677353, 46.495142], [3.27695, 2.797853, 30.393752], [3.27695, 2.797853, 38.444447], [3.27695, 2.797853, 46.495142], [0.0, 0.0, 24.35573], [0.0, 0.0, 32.406425], [0.0, 0.0, 40.45712], [2.8795, 2.8795, 24.35573], [2.8795, 2.8795, 32.406425], [2.8795, 2.8795, 40.45712], [2.8795, 2.8795, -0.0], [0.0, 0.0, 28.381078], [0.0, 0.0, 36.431773], [0.0, 0.0, 44.482468], [2.8795, 2.8795, 28.381078], [2.8795, 2.8795, 36.431773], [2.8795, 2.8795, 44.482468], [2.910814, 5.608861, 26.368404], [2.910814, 5.608861, 34.419099], [2.910814, 5.608861, 42.469794], [5.727686, 2.729361, 26.368404], [5.727686, 2.729361, 34.419099], [5.727686, 2.729361, 42.469794], [2.848186, 0.150139, 22.343057], [2.848186, 0.150139, 30.393752], [2.848186, 0.150139, 38.444447], [2.848186, 0.150139, 46.495142], [0.031314, 3.029639, 30.393752], [0.031314, 3.029639, 38.444447], [0.031314, 3.029639, 46.495142]]}, "structure_after_relaxing_A": {"symbols": ["O", "O", "O", "O", "O", "O", "O", "O", "O", "O", "O", "O", "O", "O", "O", "O", "O", "O", "O", "O", "O", "O", "O", "O", "O", "O", "O", "O", "O", "O", "O", "O", "O", "Sn", "Sn", "Sn", "Sn", "Sn", "Sn", "Sn", "Sn", "Sn", "Sn", "Sn", "Pb", "Pb", "Pb", "Pb", "Pb", "Pb", "Pb", "Pb", "Pb", "Pb", "Pb", "O", "O", "O", "O", "O", "O", "O", "O", "O", "O", "O", "O", "O", "O", "O", "O", "O", "O", "O", "O", "O", "O", "O", "O", "O", "O", "O", "O", "O", "O", "O", "O", "O", "O", "O", "O", "O", "O", "O", "Sn", "Sn", "Sn", "Sn", "Sn", "Sn", "Sn", "Sn", "Sn", "Sn", "Sn", "Sn", "Sn", "Sr", "Sr", "Sr", "Sr", "Sr", "Sr", "Sr", "Sr", "Sr", "Sr", "Sr", "Sr", "Sr"], "cell": [[5.759, 0.0, 0.0], [0.0, 5.759, 0.0], [0.0, 0.0, 48.507816]], "positions": [[1.285924, 1.589314, 48.184097], [1.300225, 1.57681, 7.831419], [1.294518, 1.581148, 15.958706], [4.179725, 1.30269, 8.418077], [4.17869, 1.30245, 16.544889], [1.593653, 4.468839, 48.183921], [1.579275, 4.45631, 7.831419], [1.578329, 4.455717, 15.955488], [4.458775, 4.18219, 8.418077], [4.464067, 4.176159, 16.543459], [0.371314, 0.025129, 2.030276], [0.369822, 0.029134, 10.155935], [0.367135, 0.027778, 18.28207], [2.508253, 2.904983, 2.030264], [2.509678, 2.908634, 10.155935], [2.505471, 2.913421, 18.28004], [1.296485, 1.579396, 4.355506], [1.300225, 1.57681, 12.480451], [1.30953, 1.568981, 20.628696], [4.172043, 1.294954, 3.765588], [4.179725, 1.30269, 11.893793], [4.149774, 1.273124, 20.059538], [1.583086, 4.458929, 4.355571], [1.579275, 4.45631, 12.480451], [1.603575, 4.478626, 20.616403], [4.466517, 4.174421, 3.765629], [4.458775, 4.18219, 11.893793], [4.461201, 4.179578, 20.016468], [5.389621, 5.729586, 6.093324], [5.389178, 5.729866, 14.218309], [3.248863, 2.849983, 6.093332], [3.249322, 2.850366, 14.218309], [3.253245, 2.816838, 22.334961], [0.01366, 0.005599, -0.0011], [0.0, 0.0, 8.124748], [-0.000792, 0.000514, 16.250462], [2.8795, 2.8795, 8.124748], [2.879219, 2.878493, 16.249464], [-0.000633, -0.000519, 4.061674], [0.0, 0.0, 12.187122], [0.008592, -0.000524, 20.314467], [2.880165, 2.878994, 4.06167], [2.8795, 2.8795, 12.187122], [2.87408, 2.886734, 20.310057], [2.92743, 5.692208, 2.020911], [2.92934, 5.68951, 10.155935], [2.926674, 5.681351, 18.296745], [5.711019, 2.812809, 2.020879], [5.70916, 2.81001, 10.155935], [5.70716, 2.812238, 18.274322], [2.829198, 0.070887, 6.094304], [2.82966, 0.06949, 14.218309], [0.050316, 2.950289, 6.094261], [0.04984, 2.94899, 14.218309], [0.055735, 2.975589, 22.347316], [1.282788, 1.599072, 24.082198], [1.264978, 1.612577, 32.116185], [1.265616, 1.612, 40.165883], [4.148201, 1.269336, 24.644374], [4.144478, 1.266923, 32.696666], [4.145242, 1.267976, 40.747017], [4.14192, 1.262476, 0.253441], [1.62765, 4.502533, 24.088394], [1.614522, 4.492077, 32.116185], [1.613843, 4.491493, 40.165871], [4.480287, 4.16376, 24.681072], [4.494022, 4.146423, 32.696666], [4.493208, 4.14748, 40.747051], [4.496719, 4.141912, 0.25325], [0.396997, 0.086186, 26.368747], [0.39745, 0.081647, 34.419099], [0.397567, 0.082016, 42.468217], [2.482023, 2.955551, 26.370133], [2.48205, 2.961147, 34.419099], [2.481893, 2.961533, 42.46823], [1.266523, 1.612213, 28.673183], [1.264978, 1.612577, 36.722013], [1.264068, 1.615027, 44.766186], [4.146538, 1.268574, 28.094601], [4.144478, 1.266923, 36.141532], [4.143264, 1.267311, 44.19207], [1.615314, 4.492405, 28.671391], [1.614522, 4.492077, 36.722013], [1.615433, 4.494535, 44.766157], [4.495409, 4.146279, 28.09308], [4.494022, 4.146423, 36.141532], [4.49522, 4.146811, 44.192134], [5.367258, 5.702351, 22.335305], [5.361324, 5.677209, 30.39432], [5.36155, 5.677353, 38.444447], [5.362545, 5.682102, 46.494334], [3.278131, 2.798879, 30.394757], [3.27695, 2.797853, 38.444447], [3.275986, 2.802516, 46.494345], [-0.00292, -0.008264, 24.354836], [0.0, 0.0, 32.406425], [-0.000105, 9.6e-05, 40.456407], [2.891159, 2.884276, 24.359066], [2.8795, 2.8795, 32.406425], [2.879562, 2.879589, 40.456406], [2.865911, 2.885112, -0.001089], [0.00049, 0.000125, 28.382052], [0.0, 0.0, 36.431773], [0.000569, 0.001485, 44.480427], [2.880744, 2.880151, 28.382761], [2.8795, 2.8795, 36.431773], [2.878916, 2.880967, 44.480452], [2.908995, 5.613119, 26.374717], [2.910814, 5.608861, 34.419099], [2.91058, 5.60879, 42.467792], [5.730048, 2.72736, 26.373206], [5.727686, 2.729361, 34.419099], [5.727886, 2.729311, 42.467808], [2.855097, 0.140245, 22.34333], [2.848561, 0.151275, 30.395171], [2.848186, 0.150139, 38.444447], [2.851913, 0.15138, 46.486082], [0.031792, 3.030476, 30.394611], [0.031314, 3.029639, 38.444447], [0.027634, 3.030902, 46.486116]]}}, "run_times": ["r²SCAN relaxation of a strained layer in the DFT code, 4 runs (20 atoms): 28 to 64 s each on 16 vCPUs (AMD EPYC).", "r²SCAN bands and permittivity of a strained layer in the DFT code, 2 runs (20 atoms): 56 to 135 s each on 16 vCPUs (AMD EPYC).", "r²SCAN, HSE06, dielectric-dependent hybrid and spin–orbit levels of a strained layer in the DFT code, 2 runs (20 atoms): 162 to 228 s each on 16 vCPUs (AMD EPYC).", "r²SCAN relaxation of the superlattice (120 atoms): 151 s on 16 vCPUs (AMD EPYC)."]}